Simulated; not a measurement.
{"formula": "K2LiAlF6", "space_group": "Fm-3m", "property": "elastic stiffness", "method": {"name": "r²SCAN, from the stresses under strains of about 1% with the atoms relaxed, at 0 K", "program": "dft", "known_error": "In our tests of r²SCAN on semiconductors and insulators without moments, the bulk modulus was typically 6% from the measured one (167 crystals), and the shear modulus 4%, mostly too high (57)."}, "notes": ["The constants are the independent ones, in Voigt's notation.", "The first three moduli are a polycrystal's, as Hill's means of Reuss's and Voigt's bounds, and they give the sound speeds and the Debye temperature. The hydrostatic bulk modulus is a single crystal's, in the limit of zero pressure. The minimum conductivity is Cahill's estimate of what vibrations alone would carry in the same solid fully disordered, at high temperature, and isn't the crystal's.", "An elastically stable crystal can still have unstable vibrations.", "The remaining notes are on the crystal's structure and ground state.", "The gap of a halide in r²SCAN is typically 25 to 35% too narrow, by our tests."], "values": {"bulk_modulus_GPa": 57.7, "shear_modulus_GPa": 31.6, "young_modulus_GPa": 80.1, "poisson_ratio": 0.27, "elastically_stable": true, "elastic_constants_GPa": {"C11": 80.5, "C12": 46.4, "C44": 47.7}, "density_g_per_cm3": 3.15, "hydrostatic_bulk_modulus_GPa": 57.7, "bulk_modulus_bounds_GPa": [57.7, 57.7], "shear_modulus_bounds_GPa": [27.7, 35.4], "universal_anisotropy_index": 1.4, "bulk_over_shear_modulus": 1.83, "young_moduli_along_x_y_z_GPa": [46.6, 46.6, 46.6], "linear_compressibilities_along_x_y_z_per_TPa": [5.77, 5.77, 5.77], "longitudinal_sound_speed_km_per_s": 5.63, "transverse_sound_speed_km_per_s": 3.17, "mean_sound_speed_km_per_s": 3.53, "debye_temperature_K": 459, "minimum_lattice_thermal_conductivity_W_per_m_K": 1.3}, "measured": ["Measured on K2LiAlF6 (high-temperature form, P3m1): density 2.996 g/cm³ (single crystal, directly measured density).", "Measured on K2LiAlF6 (high-temperature form, P3m1): density 2.998 g/cm³ (single crystal, X-ray density, X-ray diffraction)."], "structure": {"cell": {"a": 7.816}, "sites": [["K", "8c", 0.25, 0.25, 0.25], ["Li", "4a", 0, 0, 0], ["Al", "4b", 0.5, 0.5, 0.5], ["F", "24e", 0.2671, 0, 0]], "relaxed_in": "r²SCAN", "starting_structure": "a measured one from the Crystallography Open Database"}, "ground_state": {"method": "r²SCAN", "program": "dft", "energy_above_hull_meV_per_atom": 0, "magnetic_order": "none"}, "run_times": {"this_property": ["r²SCAN relaxation in a fixed cell for the elastic constants, 3 runs (10 atoms, 6×6×6 k-mesh): from 3 s (1 step) to 18 s (4 steps) on 4 vCPUs (Intel Xeon), summing to 37 s."]}}